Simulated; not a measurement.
{"series": "The ions of Fe(OH)X, in the gas", "what_changes": "the ligand X", "about": "These values are gathered from the members' own records, and the series may have further members that aren't given here. A pair of members is compared in the methods that have both. The methods disagree on it if two put it in opposite orders, each by more than any stated margin, and it's otherwise too close to tell if one is within that margin. Signs are counted likewise. A percentage is null where the mean size is within the margin. Agreement between methods doesn't show that they're right.", "quantities": [{"quantity": "the vertical ionisation energy, in eV", "methods_and_checks": ["Single points in PySCF, in a triple-zeta basis with diffuse functions (quadruple zeta for CCSD(T)), on ωB97X-D3(BJ) structures, with a shared spin–orbit shift and, unless the value is vertical, zero-point energy. A member may never have been made. The check that follows covers only the members that are marked as within it. On 24 measured vertical ionisation energies of transition metals' compounds (d⁰ and d¹⁰ halides and oxides, metallocenes and two carbonyls), ωB97M-V is off by a mean of 0.22 eV (2.3%), which passes the limit of 5% that was set beforehand, as do its trends."], "members": [{"member": "FeCp(OH) (X = Cp)", "note": "In ωB97M-V, FeCp(OH)⁺ at the neutral's structure is a mixture of spins (⟨S²⟩ is 4.25, against 3.75 for a pure quartet), and no energy is corrected for that.", "ωB97M-V": 8.15, "PBE0-D3(BJ)": 8.0, "r²SCAN-D4": 7.67, "B2GP-PLYP-D3(BJ)": 8.31, "CCSD(T)": 8.18}, {"member": "Fe(OH)2 (X = OH, hydroxo)", "ωB97M-V": 9.52, "PBE0-D3(BJ)": 9.25, "r²SCAN-D4": 8.9, "B2GP-PLYP-D3(BJ)": 9.48, "CCSD(T)": 9.31}, {"member": "Fe(OH)(Me-amd) (X = Me-amd, N,N'-dimethylacetamidinato)", "ωB97M-V": 7.39, "PBE0-D3(BJ)": 7.13, "r²SCAN-D4": 6.76, "B2GP-PLYP-D3(BJ)": 7.62}], "agreement": {"margin": 0.05, "all methods": {"on_each_member's_sign": {"agree": 3, "disagree": 0}, "on_each_pair's_order": {"agree": 3, "disagree": 0}}, "PBE0-D3(BJ) against ωB97M-V": {"on_each_member's_sign": {"agree": 3, "disagree": 0}, "on_each_pair's_order": {"agree": 3, "disagree": 0}, "mean_difference": -0.227, "mean_absolute_difference_as_percent_of_the_mean_size": 2.7, "mean_absolute_difference_in_changes_between_members_as_percent_of_their_mean_size": 5.6}, "r²SCAN-D4 against ωB97M-V": {"on_each_member's_sign": {"agree": 3, "disagree": 0}, "on_each_pair's_order": {"agree": 3, "disagree": 0}, "mean_difference": -0.577, "mean_absolute_difference_as_percent_of_the_mean_size": 6.9, "mean_absolute_difference_in_changes_between_members_as_percent_of_their_mean_size": 7.0}, "B2GP-PLYP-D3(BJ) against ωB97M-V": {"on_each_member's_sign": {"agree": 3, "disagree": 0}, "on_each_pair's_order": {"agree": 3, "disagree": 0}, "mean_difference": 0.117, "mean_absolute_difference_as_percent_of_the_mean_size": 1.7, "mean_absolute_difference_in_changes_between_members_as_percent_of_their_mean_size": 12.7}, "CCSD(T) against ωB97M-V": {"on_each_member's_sign": {"agree": 2, "disagree": 0}, "on_each_pair's_order": {"agree": 1, "disagree": 0}, "mean_difference": -0.09, "mean_absolute_difference_as_percent_of_the_mean_size": 1.4, "mean_absolute_difference_in_changes_between_members_as_percent_of_their_mean_size": 17.5}}}, {"quantity": "the adiabatic ionisation energy, in eV", "methods_and_checks": ["Single points in PySCF, in a triple-zeta basis with diffuse functions (quadruple zeta for CCSD(T)), on ωB97X-D3(BJ) structures, with a shared spin–orbit shift and, unless the value is vertical, zero-point energy. A member may never have been made. Each ion has the lowest form that any start reached. Other isomers weren't searched for, and may lie lower. The check that follows covers only the members that are marked as within it. On 23 measured adiabatic ionisation energies of transition metals' compounds (small oxides, carbonyls, Cp compounds and three monofluorides), ωB97M-V is off by a mean of 0.22 eV (2.9%), which passes the limit of 5% that was set beforehand, as do its trends."], "members": [{"member": "FeCp(OH) (X = Cp)", "note": "The methods disagree on the spin of FeCp(OH)⁺: the sextet is lower in B2GP-PLYP-D3(BJ), by up to 0.14 eV. The relaxed FeCp(OH)⁺ is taken as the quartet in every method. In ωB97M-V, FeCp(OH)⁺ is a mixture of spins (⟨S²⟩ is 4.15, against 3.75 for a pure quartet), and no energy is corrected for that.", "ωB97M-V": 7.95, "PBE0-D3(BJ)": 7.82, "r²SCAN-D4": 7.47, "B2GP-PLYP-D3(BJ)": 8.14, "CCSD(T)": 7.93}, {"member": "Fe(OH)2 (X = OH, hydroxo)", "ωB97M-V": 9.17, "PBE0-D3(BJ)": 8.97, "r²SCAN-D4": 8.63, "B2GP-PLYP-D3(BJ)": 9.16, "CCSD(T)": 8.97}, {"member": "Fe(OH)(Me-amd) (X = Me-amd, N,N'-dimethylacetamidinato)", "ωB97M-V": 7.24, "PBE0-D3(BJ)": 6.97, "r²SCAN-D4": 6.59, "B2GP-PLYP-D3(BJ)": 7.15}], "agreement": {"margin": 0.05, "all methods": {"on_each_member's_sign": {"agree": 3, "disagree": 0}, "on_each_pair's_order": {"agree": 3, "disagree": 0}}, "PBE0-D3(BJ) against ωB97M-V": {"on_each_member's_sign": {"agree": 3, "disagree": 0}, "on_each_pair's_order": {"agree": 3, "disagree": 0}, "mean_difference": -0.2, "mean_absolute_difference_as_percent_of_the_mean_size": 2.5, "mean_absolute_difference_in_changes_between_members_as_percent_of_their_mean_size": 7.3}, "r²SCAN-D4 against ωB97M-V": {"on_each_member's_sign": {"agree": 3, "disagree": 0}, "on_each_pair's_order": {"agree": 3, "disagree": 0}, "mean_difference": -0.557, "mean_absolute_difference_as_percent_of_the_mean_size": 6.9, "mean_absolute_difference_in_changes_between_members_as_percent_of_their_mean_size": 8.8}, "B2GP-PLYP-D3(BJ) against ωB97M-V": {"on_each_member's_sign": {"agree": 3, "disagree": 0}, "on_each_pair's_order": {"agree": 3, "disagree": 0}, "mean_difference": 0.03, "mean_absolute_difference_as_percent_of_the_mean_size": 1.2, "mean_absolute_difference_in_changes_between_members_as_percent_of_their_mean_size": 14.5}, "CCSD(T) against ωB97M-V": {"on_each_member's_sign": {"agree": 2, "disagree": 0}, "on_each_pair's_order": {"agree": 1, "disagree": 0}, "mean_difference": -0.11, "mean_absolute_difference_as_percent_of_the_mean_size": 1.3, "mean_absolute_difference_in_changes_between_members_as_percent_of_their_mean_size": 14.8}}}, {"quantity": "the adiabatic electron affinity, in eV", "methods_and_checks": ["Single points in PySCF, in a triple-zeta basis with diffuse functions (quadruple zeta for CCSD(T)), on ωB97X-D3(BJ) structures, with a shared spin–orbit shift and, unless the value is vertical, zero-point energy. A member may never have been made. Each ion has the lowest form that any start reached. Other isomers weren't searched for, and may lie lower. The check that follows covers only the members that are marked as within it. On 36 measured adiabatic electron affinities of transition metals' compounds (mostly oxides and carbonyls, with only two halides), ωB97M-V is off by a mean of 0.20 eV (9.8%), which passes the limit of 12% that was set beforehand, as do its trends."], "members": [{"member": "FeCp(OH) (X = Cp)", "note": "In the reference determinant of CCSD(T), FeCp(OH)⁻ is a mixture of spins (⟨S²⟩ is 4.26, against 3.75 for a pure quartet), which makes CCSD(T) and B2GP-PLYP-D3(BJ) less sure. In B2GP-PLYP-D3(BJ), FeCp(OH)⁻ slid away from the electronic state that it started in.", "ωB97M-V": 0.67, "PBE0-D3(BJ)": 0.51, "r²SCAN-D4": 0.71, "B2GP-PLYP-D3(BJ)": 0.22, "CCSD(T)": 0.59}, {"member": "Fe(OH)2 (X = OH, hydroxo)", "note": "In the reference determinant of CCSD(T), Fe(OH)2⁻ is a mixture of spins (⟨S²⟩ is 4.26, against 3.75 for a pure quartet), which makes CCSD(T) and B2GP-PLYP-D3(BJ) less sure.", "ωB97M-V": 1.07, "PBE0-D3(BJ)": 0.96, "r²SCAN-D4": 1.15, "B2GP-PLYP-D3(BJ)": 0.81, "CCSD(T)": 1.01}, {"member": "Fe(OH)(Me-amd) (X = Me-amd, N,N'-dimethylacetamidinato)", "note": "Fe(OH)(Me-amd)⁻ has 1 stretched or broken Fe–N bond (2.88 Å). So this value isn't comparable with an intact ion's. In the reference determinant of B2GP-PLYP-D3(BJ), Fe(OH)(Me-amd)⁻ is a mixture of spins (⟨S²⟩ is 4.49, against 3.75 for a pure quartet), which makes B2GP-PLYP-D3(BJ) less sure.", "ωB97M-V": 0.23, "PBE0-D3(BJ)": 0.14, "r²SCAN-D4": 0.32, "B2GP-PLYP-D3(BJ)": -0.08}], "agreement": {"margin": 0.05, "all methods": {"on_each_member's_sign": {"agree": 2, "disagree": 1}, "on_each_pair's_order": {"agree": 3, "disagree": 0}}, "PBE0-D3(BJ) against ωB97M-V": {"on_each_member's_sign": {"agree": 3, "disagree": 0}, "on_each_pair's_order": {"agree": 3, "disagree": 0}, "mean_difference": -0.12, "mean_absolute_difference_as_percent_of_the_mean_size": 18.3, "mean_absolute_difference_in_changes_between_members_as_percent_of_their_mean_size": 8.3}, "r²SCAN-D4 against ωB97M-V": {"on_each_member's_sign": {"agree": 3, "disagree": 0}, "on_each_pair's_order": {"agree": 3, "disagree": 0}, "mean_difference": 0.07, "mean_absolute_difference_as_percent_of_the_mean_size": 10.7, "mean_absolute_difference_in_changes_between_members_as_percent_of_their_mean_size": 6.0}, "B2GP-PLYP-D3(BJ) against ωB97M-V": {"on_each_member's_sign": {"agree": 2, "disagree": 1}, "on_each_pair's_order": {"agree": 3, "disagree": 0}, "mean_difference": -0.34, "mean_absolute_difference_as_percent_of_the_mean_size": 51.8, "mean_absolute_difference_in_changes_between_members_as_percent_of_their_mean_size": 22.6}, "CCSD(T) against ωB97M-V": {"on_each_member's_sign": {"agree": 2, "disagree": 0}, "on_each_pair's_order": {"agree": 1, "disagree": 0}, "mean_difference": -0.07, "mean_absolute_difference_as_percent_of_the_mean_size": 8.0, "mean_absolute_difference_in_changes_between_members_as_percent_of_their_mean_size": 5.0}}}, {"quantity": "the peak of the total cross section for ionisation by electrons, in Å²", "methods_and_checks": ["The binary-encounter-Bethe (BEB) model, on PySCF's Hartree–Fock orbitals with its threshold moved to DFT's ionisation energy, or on G₀W₀'s levels from ωB97X-D3(BJ). Both have core potentials beyond Ne. On 1 measured peak cross section of a transition metal's compound, BEB on Hartree–Fock's levels is off by 0.30 Å² (2.0%), but that is too few to judge."], "members": [{"member": "FeCp(OH) (X = Cp)", "BEB on Hartree–Fock's levels": 15.2, "BEB on G₀W₀'s levels": 17.5}, {"member": "Fe(OH)2 (X = OH, hydroxo)", "BEB on Hartree–Fock's levels": 6.79, "BEB on G₀W₀'s levels": 8.08}, {"member": "Fe(OH)(Me-amd) (X = Me-amd, N,N'-dimethylacetamidinato)", "BEB on Hartree–Fock's levels": 18.3, "BEB on G₀W₀'s levels": 21.4}], "agreement": {"BEB on G₀W₀'s levels against BEB on Hartree–Fock's levels": {"on_each_member's_sign": {"agree": 3, "disagree": 0}, "on_each_pair's_order": {"agree": 3, "disagree": 0}, "mean_difference": 2.23, "mean_absolute_difference_as_percent_of_the_mean_size": 16.6, "mean_absolute_difference_in_changes_between_members_as_percent_of_their_mean_size": 15.7}}}, {"quantity": "the mean static electronic polarisability, in Å³", "methods_and_checks": ["ωB97M-V without its VV10 term, in PySCF, with all electrons in x2c-TZVPPall and diffuse functions. The polarisability is the electronic part alone, from the dipole in small static fields. The check that follows covers only the members that are marked as within it. On 16 measured polarisabilities (of hydrides, halides, three metallocenes and OsO4), ωB97M-V is off by a mean of 0.31 Å³ (3.6%), which passes the limit of 6% that was set beforehand, as do its trends."], "members": [{"member": "FeCp(OH) (X = Cp)", "ωB97M-V": 12.2}, {"member": "Fe(OH)2 (X = OH, hydroxo)", "ωB97M-V": 5.23}, {"member": "Fe(OH)(Me-amd) (X = Me-amd, N,N'-dimethylacetamidinato)", "ωB97M-V": 14.6}]}]}